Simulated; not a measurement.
{"formula": "ZrTaNb", "space_group": "Imma", "property": "Bader charges", "method": {"name": "r²SCAN, with Bader's analysis of the density", "program": "our DFT code", "known_error": "In our tests on over 100 crystals, our DFT code's and VASP's mean charges of an element differed by 0.01 e in the median, and by about 0.3 e at most, in perchlorates, where our DFT code's match a calculation with all the electrons."}, "notes": ["A Bader charge is not an oxidation state: in a salt it's usually smaller, and in an alloy it also counts how the atoms share the space.", "Our own script averages the atoms' charges, and gives any maximum of the density on a bond between two like atoms of a non-metal or metalloid to those atoms.", "Electrons between the atoms, as in an electride, count as an atom's unless the density has a maximum there.", "The values leave out spin–orbit coupling."], "values": {"mean_charges_e": {"Zr": 1.2, "Ta": -0.73, "Nb": -0.47}, "mean_basin_volumes_Å3": {"Zr": 16.8, "Ta": 23.0, "Nb": 20.7}}, "structure": {"cell": {"a": 5.371, "b": 5.695, "c": 7.913}, "sites": [["Zr", "4e", 0, 0.25, 0.6255], ["Ta", "4a", 0, 0, 0], ["Nb", "4c", 0.25, 0.25, 0.25]], "relaxed_in": "r²SCAN", "starting_structure": "a calculated one from the Alexandria database"}, "ground_state": {"method": "r²SCAN", "program": "our DFT code", "energy_above_hull_meV_per_atom": 70, "magnetic_order": "none"}, "run_times": {"this_property": ["Our DFT code, r²SCAN single point with Bader charges (6 atoms, 9×9×9 k-mesh): 29 s on 4 vCPUs (Intel Xeon)."]}}